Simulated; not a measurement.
{"material": "amorphous As₃₆Ga₂₈S₃₆", "nominal_atomic_percent": {"As": 36.0, "Ga": 28.0, "S": 36.0}, "how_its_cells_were_made": "A learned potential (a NEP) cooled 6 melts of about 100 atoms (starting temperature 1200 K) at 0.7 K/ps, under 0.3 GPa, and another, PET-MAD, annealed them. VASP, in r²SCAN+rVV10 without spin, then relaxed each glass's atoms and volume at 0 K. The melts were cooled under a load, which was chosen to bring six trial glasses near their measured densities. So fast a quench leaves more disorder than a real glass has, and the composition may really crystallise or unmix.", "cells": 6, "density": {"method": "The volume that VASP's r²SCAN+rVV10 gave after the learned potential's quench.", "known_error": "It was about 4% under the measured density in 32 chalcogenide glasses and films.", "g_per_cm3": 4.06}, "thermal_conductivity": {"method": "Calculated by the harmonic theory of Allen and Feldman, in r²SCAN+rVV10 without spin, by our plane-wave PAW DFT code. That relaxed each cell's atoms again at its volume, to 0.003 eV/Å, and found its force constants by perturbation theory, at 420 eV and Γ. They were interpolated to 4×4×4 wavevectors, with the long-ranged forces of the Born charges. Those forces are left out in cells 3, 5 and 6, where the filled and empty levels at that k-point, which may be a defect's, lie within 0.5 eV, and the levels there are smeared by 0.05 eV. A mode's diffusivity sums its couplings to the others by the heat flux, and we gave that sum's delta function a Gaussian's standard deviation of 0.61 to 0.66 meV, which is four spacings of the lower half of the modes. The modes have Bose–Einstein statistics, and the structure is frozen at every temperature. Anharmonicity, the long free paths of sound waves, any electrons' heat and a film's interfaces are left out.", "known_error": "It usually reads low, and it failed its check on changes. For about 35 chalcogenide glasses and films at room temperature, it gave a median of about 0.75 of the measured value, and 0.6 to 1.15 for eight in ten. Most bulk selenides read about 0.7, as did Ge₂Sb₂Te₅, the best-measured film, while one laboratory's films and two Te-rich glasses mostly read high. It followed the changes among bulk Ge–Ga–Se glasses, but among like tellurides it did worse than assuming none. Other temperatures are unchecked, and many such glasses soften or crystallise below 600 K.", "numerical_tests": "In tests on about ten chalcogenide cells, another k-point moved the value at 300 K by up to 4%, and the recommended 500 eV by about 1% at most. Leaving out the Born charges' forces lowered it by 2 to 6%. VASP's force constants, with our own sum, gave 7% more in one cell. Twice the atoms moved GeSe₂'s by −1 ± 3%.", "at_300_k_w_per_m_k": 0.235, "its_standard_error_over_the_cells": 0.006, "by_cell_at_300_k_w_per_m_k": {"1": 0.246, "2": 0.252, "3": 0.23, "4": 0.211, "5": 0.239, "6": 0.233}, "thermal_diffusivity_at_300_k_mm2_per_s": 0.147, "by_temperature_w_per_m_k": {"100 K": 0.194, "150 K": 0.216, "200 K": 0.226, "250 K": 0.232, "300 K": 0.235, "400 K": 0.239, "500 K": 0.241, "600 K": 0.242}}, "minimum_thermal_conductivity": {"method": "Cahill and Pohl's formula, for comparison, with the speeds of sound from Voigt's averages of VASP's r²SCAN+rVV10 elastic constants. For those a learned potential proposed how the ions follow a strain.", "known_error": "It reads high. For about 35 chalcogenides, the value at 300 K was a median 1.3 times the measured one, and 1.1 to 2.1 for eight in ten. Such cells' Young's moduli average about 14% under the measured ones, so the speeds are probably a little low.", "longitudinal_and_transverse_speeds_km_per_s": [3.59, 2.03], "at_300_k_w_per_m_k": 0.5, "at_high_temperature_w_per_m_k": 0.52}, "thermodynamics": {"method": "Our harmonic sums over the same r²SCAN+rVV10 modes of our DFT code, at constant volume.", "known_error": "They weren't checked against measurements. They leave out anharmonicity, expansion, the glass transition and the configurational entropy.", "heat_capacity_j_per_g_k": {"100 K": 0.243, "150 K": 0.316, "200 K": 0.356, "250 K": 0.379, "300 K": 0.393, "400 K": 0.408, "500 K": 0.416, "600 K": 0.42}, "vibrational_entropy_at_300_k_j_per_k_and_mole_of_atoms": 32.6, "zero_point_energy_mev_per_atom": 36.2}, "vibrations": {"method": "Our sums over the same harmonic r²SCAN+rVV10 modes and Allen–Feldman diffusivities of our DFT code, with the cells pooled. A participation ratio is 1 where all atoms share a mode's energy equally.", "known_error": "They weren't checked against measurements. In four cells of various glasses, VASP's wavenumbers agreed within about 5 cm⁻¹ (root mean square). So small a cell describes the lowest band poorly, and overstates a localised mode's participation ratio.", "columns": ["per cent of the modes", "their mean diffusivity in mm²/s", "per cent of the conductivity at 300 K", "their mean participation ratio at Γ", "per cent of the infrared intensity at Γ, by the Born charges of cells 1, 2 and 4"], "by_wavenumber_per_cm": {"0 to 50": [6.0, 0.539, 24.0, 0.38, 0.6], "50 to 100": [19.2, 0.275, 38.8, 0.47, 3.0], "100 to 150": [17.9, 0.156, 20.2, 0.39, 6.2], "150 to 200": [8.2, 0.058, 3.4, 0.21, 4.9], "200 to 250": [16.1, 0.045, 4.9, 0.21, 10.6], "250 to 300": [11.8, 0.038, 2.9, 0.15, 21.7], "300 to 350": [10.8, 0.057, 3.8, 0.15, 34.3], "350 to 400": [8.4, 0.04, 1.9, 0.11, 16.5], "400 to 450": [1.5, 0.01, 0.1, 0.04, 2.2]}}, "dielectric_response": {"method": "Perturbation theory in r²SCAN+rVV10 by our DFT code, on one shifted k-point, with the ions' part from the harmonic modes at Γ. One soft mode can dominate that part in a cell, so these are medians over cells 1, 2 and 4.", "known_error": "These weren't checked against measurements, and defect levels in a quenched cell's gap can inflate them. In 99 chalcogenide cells the electronic constant was a median 6% above that of a method in VASP, and the static one 9%. In cells 1 and 2, the program warned that the k-points may be too few for this response.", "electronic_dielectric_constant": 8.68, "static_dielectric_constant": 14.6, "mean_born_charges_e": {"As": -0.01, "Ga": 2.71, "S": -2.09}}, "run_times": ["r²SCAN+rVV10 relaxation, perturbation theory with a field and Allen–Feldman sums in our DFT code, 3 runs (100 atoms): 907 to 1,992 s each on 16 vCPUs (AMD EPYC).", "r²SCAN+rVV10 relaxation, perturbation theory and Allen–Feldman sums in our DFT code, 3 runs (100 atoms): 771 to 825 s each on 16 vCPUs (AMD EPYC)."]}